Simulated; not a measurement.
{"formula": "NiSeO4·H2O", "space_group": "C2/c", "property": "magnetic ground state among collinear orders", "method": {"name": "r²SCAN+U (U = 2.4 eV on Ni)", "program": "dft", "known_error": "On oxides and halides with a U in our tests, it told rightly whether a magnet has a net moment or is an antiferromagnet in 158 of 184, missed measured ordered moments by 0.3 μB on average, and gave an order to 10 of 11 that really have none. Its competing phases and elements may have used one too. Put on one zero, their energies agreed within 0.13 meV per atom in nine of ten, but about one magnetic run in fifty ended in another state."}, "notes": ["The moments are spins alone, and a site's is that within a sphere whose radius is about 0.4 of its atom's shortest bond.", "In our tests on oxides of divalent Mn or Ni, the gap in r²SCAN with a U was mostly too narrow, by up to 1.8 eV."], "caution": "Some of these results are doubtful; see the notes after them.", "values": {"magnetic_order": "antiferromagnetic", "kind_of_order_is_decided_in_this_method": true, "net_moment_μB_per_formula_unit": 0.0, "site_moments_μB": {"Ni": [1.72, -1.72]}, "list_of_orders": [{"order": "the ground state's order (spins opposed in all of the Ni–Ni pairs at 3.78 Å and all at 5.31 Å)", "energy_meV_per_magnetic_atom": -4.2}, {"order": "spins opposed in all of the Ni–Ni pairs at 3.78 Å and half at 5.31 Å", "energy_meV_per_magnetic_atom": -2.8}, {"order": "spins opposed in half of the Ni–Ni pairs at 3.78 Å and all at 5.31 Å", "energy_meV_per_magnetic_atom": -2.5}, {"order": "spins opposed in all of the Ni–Ni pairs at 3.78 Å and none at 5.31 Å", "energy_meV_per_magnetic_atom": -1.0}, {"order": "parallel spins", "energy_meV_per_magnetic_atom": 0}]}, "structure": {"cell": {"a": 6.925, "b": 8.039, "c": 7.558, "beta": 117.49}, "sites": [["Ni", "4a", 0, 0, 0], ["H", "8f", 0.1295, 0.1973, 0.2995], ["Se", "4e", 0, 0.6656, 0.25], ["O", "4e", 0, 0.1237, 0.25], ["O", "8f", 0.1229, 0.2165, 0.6523], ["O", "8f", 0.1851, 0.4489, 0.9256]], "relaxed_in": "r²SCAN+U (U = 2.4 eV on Ni)", "starting_structure": "a calculated one from the Materials Project"}, "ground_state": {"method": "r²SCAN+U", "program": "dft", "energy_above_hull_meV_per_atom": 0}, "notes_on_the_results": {"notes": ["By their coarse meshes of k-points, the list's energies can be several meV off.", "Learned potentials relaxed some other structures of this formula and put them higher, and DFT didn't calculate them, so one may still be lower.", "Spins are opposed in all of the Ni–Ni pairs at 3.78 Å and in all at 5.31 Å. The spins form alternating (1 0 −1) layers, 3.1 Å apart.", "This is the lowest state found from ten collinear starts. The list's distances and energies, per Ni, are from rougher runs with fewer k-points, on the structure relaxed from parallel spins. With the full k-points, and relaxed only where that promised a gain, this state lies 4.2 meV per Ni below parallel spins. Relaxing this order promised next to no gain, so its structure is the one to which the parallel start relaxed. The list leaves out further states, from −0.9 up."]}}